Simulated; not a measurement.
{"formula": "Ti6Ga2N", "space_group": "I4/mmm", "property": "Bader charges", "method": {"name": "r²SCAN, with Bader's analysis of the density", "program": "our DFT code", "known_error": "In our tests on over 100 crystals, our DFT code's and VASP's mean charges of an element differed by 0.01 e in the median, and by about 0.3 e at most, in perchlorates, where our DFT code's match a calculation with all the electrons."}, "notes": ["A Bader charge is not an oxidation state: in a salt it's usually smaller, and in an alloy it also counts how the atoms share the space.", "Our own script averages the atoms' charges, and gives any maximum of the density on a bond between two like atoms of a non-metal or metalloid to those atoms.", "Electrons between the atoms, as in an electride, count as an atom's unless the density has a maximum there."], "caution": "The crystal's structure or ground state is in some doubt; see the notes after the results.", "values": {"mean_charges_e": {"Ti": 0.88, "Ga": -1.66, "N": -2.0}, "mean_basin_volumes_Å3": {"Ti": 12.5, "Ga": 23.5, "N": 11.5}}, "structure": {"cell": {"a": 5.896, "c": 7.666}, "sites": [["Ti", "4e", 0, 0, 0.2703], ["Ti", "8h", 0.2486, 0.2486, 0], ["Ga", "4d", 0, 0.5, 0.25], ["N", "2a", 0, 0, 0]], "relaxed_in": "r²SCAN", "starting_structure": "a calculated one from the Alexandria database"}, "ground_state": {"method": "r²SCAN", "program": "our DFT code", "energy_above_hull_meV_per_atom": 62, "magnetic_order": "antiferromagnetic"}, "notes_on_the_results": {"notes": ["The remaining notes are on the crystal's structure and ground state.", "Only some starts reach its moments, and DFT often gives such a metal moments that the real one lacks, so this one's may not be real."]}, "run_times": {"this_property": ["Our DFT code, r²SCAN single point with Bader charges (18 atoms, 360 k-points, spin-polarised): 79 s on 16 vCPUs (AMD EPYC)."]}}